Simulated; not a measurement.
{"formula": "Cs2TaI2Br4", "space_group": "I4/mmm", "property": "band gap", "method": {"name": "HSE06, without phonons or spin–orbit coupling", "program": "dft", "known_error": "In our one test on a magnet of a 4d or 5d metal HSE06's gap was about 2 eV wider than the measured one, and in 44 magnetic insulators of 3d metals it missed by 0.7 eV on average."}, "notes": ["The least direct gap is taken within one spin.", "Spin–orbit coupling, which is left out, may narrow this gap.", "In our tests on 207 iodides, it took 0.2 eV off the gap in the median, and up to 0.5.", "An atomic sphere holds only a third to three quarters of a 4d or 5d ion's spin.", "Coordinates of k are in the reciprocal axes of the conventional cell.", "The remaining notes are on the crystal's structure and ground state.", "The magnetic orders were compared without spin–orbit coupling, which is strong on Ta, and can change which is lowest.", "r²SCAN+rVV10 can choose the wrong magnetic order, or give one to a crystal that really has none."], "caution": "The crystal's structure or ground state is in some doubt; see the notes after the results.", "values": {"band_gap_eV": 0.9, "gap_type": "indirect", "valence_top_at": "zone-boundary point k = (0, 0, 1)", "conduction_bottom_at": "Γ", "least_direct_gap_eV": 1.03, "least_direct_gap_at": "zone-boundary point k = (0, 0, 1)", "band_gap_with_spin_orbit_eV": null, "sizes_of_the_largest_moments_within_atomic_spheres_μB": {"Ta": 0.61}}, "structure": {"cell": {"a": 7.782, "c": 10.993}, "sites": [["Cs", "4d", 0, 0.5, 0.25], ["Ta", "2a", 0, 0, 0], ["I", "4e", 0, 0, 0.2557], ["Br", "8h", 0.2331, 0.2331, 0]], "relaxed_in": "r²SCAN+rVV10", "starting_structure": "a calculated one from the Alexandria database"}, "ground_state": {"method": "r²SCAN+rVV10", "program": "dft", "energy_above_hull_meV_per_atom": 3, "band_gap_eV": 0.09, "band_gap_with_spin_orbit_eV": 0.09, "magnetic_order": "ferromagnetic", "kind_of_order_is_decided_in_this_method": false}, "notes_on_the_results": {"notes": ["Both edges belong to the majority spin.", "HSE06 with spin–orbit coupling isn't set up here for magnets. The change that the coupling makes in r²SCAN+rVV10 would leave a gap of 0.90 eV, but what it does to this partly filled shell there needn't hold in HSE06.", "The remaining notes are on the crystal's structure and ground state.", "The magnetic order is undecided, since the lowest states are too close to rank with confidence. The spins lie 7.8 Å or more apart and hardly couple, so they would be paramagnetic at all but the lowest temperatures.", "A distortion to a lower symmetry strains the crystal by up to 0.2% and shifts atoms by up to 0.02 Å, which is averaged out in the structure that is given."]}, "run_times": {"this_property": ["HSE06 single point with band energies, 3 runs (9 atoms, 3×3×3 k-mesh, spin-polarised): from 17 s to 20 s (both of those: bands at 5 k-points) on 16 vCPUs (AMD EPYC), summing to 55 s.", "PBEsol+U single point, 2 runs (9 atoms, 2×2×2 k-mesh, spin-polarised): 5 to 12 s each on 4 vCPUs.", "PBEsol+U search for the lowest filling of the orbitals (9 atoms, 2×2×2 k-mesh, spin-polarised, light settings): 43 s on 4 vCPUs (Intel Xeon).", "Together these used 19 vCPU-minutes."]}}